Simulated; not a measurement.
{"formula": "La2Au2SnSi", "space_group": "P3m1", "property": "band gap", "method": {"name": "HSE06, without phonons or spin–orbit coupling", "program": "dft", "known_error": "In our tests HSE06 closed several narrow gaps, of up to 0.3 eV, and an optical one of 0.75 eV. A zero can also be false where the real crystal has a lower symmetry."}, "values": {"band_gap_eV": 0.0, "band_gap_with_spin_orbit_eV": null}, "structure": {"cell": {"a": 4.557, "c": 8.401}, "sites": [["La", "1a", 0, 0, 0], ["La", "1a", 0, 0, 0.4806], ["Au", "1b", "1/3", "2/3", 0.2297], ["Au", "1c", "2/3", "1/3", 0.7124], ["Sn", "1b", "1/3", "2/3", 0.7586], ["Si", "1c", "2/3", "1/3", 0.252]], "relaxed_in": "r²SCAN", "starting_structure": "a calculated one from the Open Quantum Materials Database"}, "ground_state": {"method": "r²SCAN", "program": "dft", "energy_above_hull_meV_per_atom": 45, "band_gap_eV": 0.0, "band_gap_with_spin_orbit_eV": 0.0, "magnetic_order": "none"}, "notes_on_the_results": {"notes": ["HSE06 with spin–orbit coupling wasn't run, since so plain a metal would have no gap with it either."]}, "run_times": {"this_property": ["HSE06 single point with band energies (6 atoms, 144 k-points, bands at 3 k-points): 41 s on 16 vCPUs (AMD EPYC)."]}}